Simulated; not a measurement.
{"formula": "LaAu2Ge2", "space_group": "I4/mmm", "property": "relaxed structure and ground state", "method": {"name": "vdW-DF2", "program": "VASP 6.6.1", "in_general": "The crystal is relaxed with density functional theory in VASP, a plane-wave PAW code, using vdW-DF2, a nonlocal van der Waals functional, with spin. DFT starts from a learned potential's guess (PET-MAD or PET-OMat) where that lies near the starting structure, and from the starting structure too where the guess goes far. A few collinear magnetic orders are tried wherever a moment survives, and the relaxation keeps the starting symmetry unless such an order lowers it. All this is at 0 K, for perfectly ordered crystals, without zero-point energy, spin–orbit coupling or a Hubbard U. VASP gives the energies, forces and stresses, and our own optimiser moves the atoms and the cell, with the stress corrected for the finite cutoff."}, "structure": {"cell": {"a": 4.788, "c": 10.582}, "sites": [["La", "2a", 0, 0, 0], ["Au", "4d", 0, 0.5, 0.25], ["Ge", "4e", 0, 0, 0.3795]], "relaxed_in": "vdW-DF2", "starting_structure": "a calculated one from the Alexandria database", "before_relaxation": {"space_group": "I4/mmm", "cell": {"a": 4.516, "c": 10.514}, "sites": [["La", "2a", 0, 0, 0], ["Au", "4d", 0, 0.5, 0.25], ["Ge", "4e", 0, 0, 0.3815]]}}, "values": {"volume_Å3_per_atom": 24.26, "density_g_per_cm3": 9.28, "formation_energy_eV_per_atom": -0.505, "band_gap_eV": 0.0, "magnetic_order": "none"}, "notes_on_the_results": {"notes": ["Relaxed LaAu₂Ge₂: space group I4/mmm, 5 atoms in the primitive cell, 24.26 Å³ per atom, 9.28 g/cm³", "Neighbours: La has 8 Au at 3.57 Å and 8 Ge at 3.62 Å [2 more Ge at 4.02 Å]. Au has 4 Ge at 2.76 Å, 4 Au at 3.39 Å and 4 La at 3.57 Å. Ge has 1 Ge at 2.55 Å, 4 Au at 2.76 Å and 4 La at 3.62 Å [1 more La at 4.02 Å].", "Formation energy: −0.505 eV per atom, from double hcp La (space group P6_3/mmc), fcc Au (space group Fm-3m) and Ge (space group Fd-3m).", "Magnetism: no moments. No lower state came from starting with parallel spins.", "Band gap (vdW-DF2): none, so it is a metal. The density of states at the Fermi level, averaged over about 0.1 eV, is 0.41 per eV per atom."]}, "run_times": {"this_calculation": ["The learned potential PET-MAD, first guess at the structure, which DFT may not use (5 atoms): 12 s on 4 vCPUs (Intel Xeon).", "VASP, vdW-DF2 single point, 4 runs (5 atoms): from 51 s (200 k-points, spin-polarised, light settings) to 86 s (400 k-points) on 16 vCPUs, summing to 4.2 min.", "The learned potential PET-OMat, finite-difference Hessian to precondition DFT's relaxation (5 atoms): 11 s on 4 vCPUs (Intel Xeon).", "VASP, vdW-DF2 relaxation (5 atoms, 200 k-points, 6 steps): 4.0 min on 16 vCPUs (AMD EPYC).", "VASP, vdW-DF2 single point with band energies (5 atoms, 400 k-points, bands at 99 k-points): 2.0 min on 16 vCPUs (Intel Xeon).", "Together these used 2.7 vCPU-hours."]}}